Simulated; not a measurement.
{"formula": "Rb2NbBr5Cl", "space_group": "I4mm", "property": "effective masses", "method": {"name": "r²SCAN+rVV10 without spin–orbit coupling or phonons, as the bare bands' conductivity masses, averaged over each edge's carriers at 300 K", "program": "The DFT code and BoltzTraP2 26.3.1", "known_error": "We have no test on magnets or on bands as narrow as its holes', whose masses depend strongly on the functional, and whose real carriers often hop as small polarons."}, "notes": ["A carrier's mass is the harmonic mean over directions.", "The distance to the next band is the least at one k-point, among the states within 0.1 eV of the edge.", "The masses are averaged over magnetic domains.", "The moments are held in their order, which a real crystal may have lost at 300 K. Another order, even of nearly the same energy, can halve or double a heavy mass.", "Values are capped at 50 mₑ. A heavier mass is only rough, and the interpolation's noise can make it far too light.", "The remaining notes are on the crystal's structure and ground state.", "Without a U, the gap in r²SCAN+rVV10 of a compound with moments on an open d shell can be several times too narrow.", "r²SCAN+rVV10 can choose the wrong magnetic order, or give one to a crystal that really has none."], "caution": "Some of these results are doubtful; see the notes after them.", "values": {"electron_mass_mₑ": 1.7, "electron_masses_by_direction_mₑ": {"in the ab plane": 2.0, "along c": 1.2}, "electron_density_of_states_mass_mₑ": 2.5, "effective_density_of_conduction_states_at_300_K_per_cm3": 1e+20, "distance_to_the_next_conduction_band_of_its_spin_eV": 0.06, "hole_mass_mₑ": 20, "hole_masses_by_direction_mₑ": {"in the ab plane": 14, "along c": "over 50"}, "hole_density_of_states_mass_mₑ": 10, "effective_density_of_valence_states_at_300_K_per_cm3": 8e+20, "distance_to_the_next_valence_band_of_its_spin_eV": 1.51}, "structure": {"cell": {"a": 7.609, "c": 9.794}, "sites": [["Rb", "4b", 0, 0.5, 0], ["Nb", "2a", 0, 0, 0.2476], ["Br", "2a", 0, 0, 0.506], ["Br", "8c", 0.2421, 0.2421, 0.2504], ["Cl", "2a", 0, 0, 0.0059]], "relaxed_in": "r²SCAN+rVV10", "starting_structure": "a calculated one from the Alexandria database"}, "ground_state": {"method": "r²SCAN+rVV10", "program": "dft", "energy_above_hull_meV_per_atom": 0, "magnetic_order": "antiferromagnetic"}, "notes_on_the_results": {"notes": ["Holes: 14.5 mₑ in the ab plane and 76 along c, with a harmonic mean of 19.9. Their density-of-states mass, with all bands and valleys, is 10.0 mₑ. At the edge's own wavevector, the next band of its spin lies 1.57 eV lower. Among the states within 0.1 eV of the edge, that vertical distance falls to about 1.51 eV.", "The gap of these bands, 0.44 eV, is well under HSE06's, 1.53, so their edges may be other states than the real ones, or have other shapes.", "The magnetic cell is twice as large as the crystal's primitive cell. That folds the bands, so the next band can be the same one, brought from another wavevector."]}, "run_times": {"this_property": ["r²SCAN+rVV10 single point with band energies, 6 runs (18 atoms, 64 k-points, spin-polarised): from 20 s (bands at 1 k-point) to 3.8 min (bands at 320 k-points) on 16 vCPUs (Intel Xeon), summing to 10 min.", "BoltzTraP2, band interpolation and Boltzmann transport (18 atoms, 8 bands, 285 irreducible k-points): 3 s on 4 vCPUs (AMD EPYC).", "Together these used 2.8 vCPU-hours."]}}